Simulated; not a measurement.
{"formula": "Sr2ScTaO6", "space_group": "C2/m", "property": "phonon spectrum", "method": {"name": "harmonic phonons by finite displacements in r²SCAN", "program": "Our DFT code for the forces and phonopy 4.13 for the interpolation, with our own scripts for the force constants and sums", "known_error": "In our tests of r²SCAN, 11 of 136 crystals with a measured structure had an imaginary mode, and in 7 crystals whose lowest mode was at 20i to 73i cm⁻¹, VASP's lay within 9 cm⁻¹ of it."}, "notes": ["The force constants are from frozen waves at 6 distinct wavevectors, on a superlattice that is at least 11 Å across.", "The LO–TO splitting is from Born charges and ε∞ found by perturbation theory in our DFT code with r²SCAN.", "The zone's boundary is listed only where a wave doubles the cell.", "The dispersion's lines are in the reciprocal axes of the conventional cell, and run from Γ up to the wave that doubles the primitive cell. A point with * is interpolated, which is least sure for the lowest branches, and can make a real mode imaginary. At ζ = 0 the longitudinal modes have their shift for that direction. A mode with * that lies below the lowest calculated one may be the interpolation's own error.", "A negative frequency is an imaginary one.", "Wavevectors q are in the reciprocal axes of the conventional cell.", "The values leave out spin–orbit coupling.", "The remaining notes are on the crystal's structure and ground state.", "In a wide-gap oxide of Ti, V, Nb, Ta, Mo or W, the gap in r²SCAN is typically 0 to 15% below the measured edge of absorption, by our tests."], "caution": "Some of these results are doubtful; see the notes after them.", "structure": {"cell": {"a": 9.852, "b": 5.699, "c": 5.729, "beta": 125.45}, "sites": [["Sr", "4i", 0.2498, 0, 0.744], ["Sc", "2a", 0, 0, 0], ["Ta", "2d", 0, 0.5, 0.5], ["O", "4i", 0.257, 0, 0.1916], ["O", "8j", 0.035, 0.2557, 0.2923]], "relaxed_in": "r²SCAN", "starting_structure": "a calculated one from the Alexandria database"}, "values": {"has_imaginary_modes": true, "most_imaginary_frequency_cm-1": -53, "most_imaginary_at": "q = (1, 0, 0)", "highest_frequency_cm-1": 840, "optical_frequencies_at_gamma_cm-1": [63, 66, 111, 131, 132, 132, 144, 157, 210, 217, 222, 231, 235, 240, 291, 334, 340, 344, 408, 420, 435, 547, 547, 568, 582, 582, 838], "frequencies_at_zone_boundary_cm-1": {"q = (1, 0, 0)": [-53, 82, 86, 108, 119, 124, 131, 136, 143, 158, 210, 242, 242, 242, 252, 288, 290, 290, 336, 373, 387, 408, 454, 464, 530, 535, 556, 589, 747, 819], "q = (0, 0, 1/2)": [67, 88, 88, 98, 105, 114, 125, 148, 165, 182, 183, 192, 209, 241, 288, 297, 307, 327, 329, 337, 374, 389, 439, 479, 541, 545, 586, 591, 766, 824], "q = (1/2, 1/2, 0)": [74, 86, 91, 106, 108, 125, 144, 150, 167, 177, 188, 227, 236, 246, 263, 298, 304, 316, 331, 355, 379, 403, 418, 459, 539, 551, 586, 598, 766, 821], "q = (1, 0, 1/2)": [75, 78, 91, 103, 105, 118, 124, 136, 169, 175, 182, 186, 222, 262, 273, 297, 314, 318, 323, 342, 377, 392, 446, 474, 541, 543, 587, 589, 768, 823], "q = (1/2, 1/2, 1/2)": [83, 89, 98, 102, 106, 123, 125, 129, 134, 179, 214, 220, 238, 264, 265, 269, 270, 306, 348, 357, 389, 392, 454, 468, 536, 537, 547, 589, 755, 815]}, "dispersion_cm-1": {"(ζ, 0, 0)": {"ζ = 0": [0, 0, 0, 63, 66, 111, 131, 132, 144, 150, 157, 210, 217, 231, 234, 240, 291, 327, 334, 340, 408, 420, 433, 435, 547, 568, 582, 582, 738, 838], "ζ = 1/2*": [-50, 77, 99, 105, 111, 116, 133, 137, 144, 155, 165, 232, 235, 247, 248, 265, 281, 316, 338, 343, 403, 428, 437, 449, 549, 561, 573, 596, 755, 837], "ζ = 3/4*": [-55, 85, 91, 109, 118, 121, 136, 142, 151, 160, 186, 237, 239, 253, 253, 272, 283, 307, 334, 360, 394, 417, 449, 460, 541, 541, 562, 594, 752, 826], "ζ = 1": [-53, 82, 86, 108, 119, 124, 131, 136, 143, 158, 210, 242, 242, 242, 252, 288, 290, 290, 336, 373, 387, 408, 454, 464, 530, 535, 556, 589, 747, 819]}, "(0, ζ, 0)": {"ζ = 0": [0, 0, 0, 63, 66, 131, 132, 133, 143, 144, 157, 213, 217, 222, 235, 240, 291, 326, 340, 344, 408, 419, 420, 435, 547, 568, 582, 582, 741, 838], "ζ = 1/2*": [68, 78, 97, 106, 120, 124, 135, 152, 155, 161, 188, 231, 247, 255, 261, 279, 297, 308, 315, 351, 371, 409, 442, 449, 533, 545, 565, 591, 758, 814], "ζ = 1": [-53, 82, 86, 108, 119, 124, 131, 136, 143, 158, 210, 242, 242, 242, 252, 288, 290, 290, 336, 373, 387, 408, 454, 464, 530, 535, 556, 589, 747, 819]}, "(0, 0, ζ)": {"ζ = 0": [0, 0, 0, 63, 66, 111, 131, 132, 137, 144, 161, 210, 217, 224, 231, 240, 289, 326, 334, 343, 408, 420, 435, 446, 547, 557, 582, 582, 745, 838], "ζ = 1/4*": [41, 62, 93, 107, 113, 117, 125, 128, 140, 142, 151, 208, 213, 239, 256, 274, 307, 316, 321, 336, 400, 411, 435, 465, 545, 548, 584, 590, 752, 835], "ζ = 1/2": [67, 88, 88, 98, 105, 114, 125, 148, 165, 182, 183, 192, 209, 241, 288, 297, 307, 327, 329, 337, 374, 389, 439, 479, 541, 545, 586, 591, 766, 824]}}, "density_of_states": {"bin_width_cm-1": 50, "percent_of_modes": [1, 10, 16, 9, 9, 10, 10, 6, 4, 5, 6, 8, 0, 0, 0, 3, 3], "percent_imaginary": 0.2}, "mean_frequency_cm-1": null, "zero_point_energy_meV_per_atom": null, "vibrational_entropy_J_per_K_mol_atoms": null, "isochoric_heat_capacity_J_per_K_mol_atoms": null}, "ground_state": {"method": "r²SCAN", "program": "our DFT code", "energy_above_hull_meV_per_atom": 0, "magnetic_order": "none"}, "notes_on_the_results": {"notes": ["There are imaginary modes at 1 of the 6 wavevectors that were calculated. The lowest calculated mode is 53i cm⁻¹ at the zone-boundary point q = (1, 0, 0). It has 60% of its kinetic energy on O and 40% on Sr. O moves furthest. So the crystal would distort at 0 K, unless zero-point motion prevents it. Heat can make such a structure stable, which harmonic phonons can't show.", "The optical frequencies at Γ are without the shift of the longitudinal modes, which takes none above the highest.", "The sums over the modes don't count as values, since they need every mode to be real. With every imaginary mode, which is 0.2% of all, taken as a real one of the same size, the sums over the zone give a mean frequency of 313 cm⁻¹, a zero-point energy of 58.3 meV per atom, and at 298 K an entropy of 23.0 and a heat capacity of 20.1 J/(K·mol of atoms). The lowest gap in the spectrum runs from 479 to 529 cm⁻¹."]}, "run_times": {"this_property": ["Our DFT code, r²SCAN single point, 85 runs: from 6 s (10 atoms, 4×4×4 k-mesh) to 26 s (20 atoms, 32 k-points) on 4 vCPUs (AMD EPYC), summing to 22 min.", "Our DFT code, r²SCAN DFPT permittivity and Born charges with their ground state (10 atoms, 4×4×4 k-mesh, further k-points of its own for the field's response): 9 s on 16 vCPUs (AMD EPYC).", "phonopy, phonon spectrum and thermal properties from given force constants (10 atoms): 5 s on 4 vCPUs (AMD EPYC).", "phonopy, phonon density of states from given force constants (10 atoms): 3 s on 4 vCPUs (AMD EPYC).", "phonopy, phonon dispersion from given force constants (10 atoms): 2 s on 4 vCPUs (AMD EPYC).", "Together these used 93 vCPU-minutes."]}}